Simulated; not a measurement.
{"formula": "Ba2Ni2Sn2N", "space_group": "C2/m", "property": "optical response and colour of a metal", "method": {"name": "r²SCAN", "program": "dft", "known_error": "In our tests on 21 metals, its reflectance near 633 nm missed the measured one by 4 percentage points in the median, but by 19 to 28 in copper, TiN and AuAl₂, and in an earlier test by 38 in VN."}, "notes": ["The spectrum is that of independent particles, without local fields or spin–orbit coupling. The free electrons' damping isn't calculated, but taken as 0.1 eV. The transitions between bands are smeared by 0.1 eV, and their lifetimes, which would smooth peaks and dips, are left out.", "A reflectance is a flat surface's at normal incidence, and the colour is that of its mirror reflection in daylight. They and ε are means over polarisations. The film is free-standing and has that mean ε, and the sunlight is AM1.5G. The sphere is far smaller than the wavelength, and a value for a range is a mean over photon energy.", "The lowest plasmon is taken as the first energy at which ε₁ rises through zero with an ε₂ under 2, or under 5 if that zero is sharp. The strongest peak of energy loss can lie far higher. Over 8 eV ε₁ often grazes zero, so the plasmon can be many eV wide, and another zero could have counted. Its energy hasn't been tested against measurement."], "structure": {"cell": {"a": 12.719, "b": 4.253, "c": 7.756, "beta": 125.27}, "sites": [["Ba", "4i", 0.4427, 0, 0.189], ["Ni", "4i", 0.1556, 0, 0.2275], ["Sn", "4i", 0.207, 0, 0.6044], ["N", "2a", 0, 0, 0]], "relaxed_in": "r²SCAN", "starting_structure": "a calculated one from the Alexandria database"}, "values": {"unscreened_plasma_energy_of_free_electrons_eV": 3.1, "least_unscreened_plasma_energy_over_polarisations_eV": 1.78, "polarisation_of_plasmon_and_onset": "in the direction in which the crystal conducts best", "lowest_plasmon_eV": 11.28, "interband_onset_eV": null, "reflectance_percent": {"450 nm": 41, "550 nm": 43, "633 nm": 45, "650 nm": 45}, "permittivity_at_633_nm": {"ε1": 1.2, "ε2": 9.4}, "interband_ε2": {"0.5 eV": 51, "0.75 eV": 36, "1 eV": 22, "1.25 eV": 16, "1.5 eV": 11, "2 eV": 9.4, "3 eV": 7.7, "5 eV": 5.9}, "colour_CIELAB": {"L*": 72, "a*": 1, "b*": 3, "C*": 4}, "sunlight_absorbed_by_an_opaque_piece_percent": 50, "daylight_through_a_10_nm_film_percent": 43, "width_of_hyperbolic_range_eV": 0.1, "absorption_of_a_small_sphere_in_water_um2_per_um3": {"400 to 700 nm": 24, "700 to 1350 nm": 7.4}, "mean_interband_ε2_from_800_to_2500_nm": 25}, "ground_state": {"method": "r²SCAN", "program": "dft", "energy_above_hull_meV_per_atom": 0, "magnetic_order": "none"}, "notes_on_the_results": {"notes": ["The free electrons' plasma energy is 3.10 eV (3.8 along b, 3.4 at 57° from a and 1.8 at 21° from c). The plasmon is given for light polarised in the direction in which the crystal conducts best. That polarisation's ε₁ first rises through zero at 1.04 eV, but with an ε₂ of 16 that is too damped to count as a plasmon. The lowest zero that is sharp, or has little loss, is the plasmon at 11.28 eV.", "For light polarised in the direction in which the crystal conducts best, the ε₂ of the transitions between bands is already over 1 at 0.3 eV, the lowest energy that is looked at, so no onset is given. A clear window, in which it stays under 1 just above the plasmon, is looked for only where the plasmon lies under 5 eV.", "At 633 nm, by axis, ε is −6.3 + 8.5i at 61° from a, 2.3 + 11i along b and 7.7 + 8.8i at 26° from c. Depending on the polarisation, the reflectance runs from 34 to 60%, a contrast of 25 points by the unrounded values.", "The absorption of a small sphere of it in water has no strong, clear peak between 0.5 and 5 eV, but rises to 68 μm² per μm³ by 5 eV. The sphere's plasmon needs ε₁ near −3.5 and a small ε₂.", "From 1.73 eV to 1.83 eV the crystal is hyperbolic: ε₁ is negative for one polarisation and positive for another, and in both larger in size than ε₂. The loss matters least at 1.80 eV, where ε is −9.0 + 8.2i at 61° from c and 7.8 + 7.6i at 26° from a. Its lower end is set by the positive ε₁, and just beyond it ε is 7.4 + 7.4i at 26° from a. Its upper end is set by the negative ε₁, and just beyond it ε is −8.1 + 8.1i at 62° from c."]}, "run_times": {"this_property": ["r²SCAN single point with independent-particle optics (7 atoms, 360 k-points, 68 empty bands): 80 min on 4 vCPUs (AMD EPYC)."]}}